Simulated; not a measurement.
{"formula": "Ni3Pt", "space_group": "I4/mmm", "property": "plasma frequency and Fermi velocity", "method": {"name": "r²SCAN", "program": "The DFT code and BoltzTraP2 26.3.1", "known_error": "In our tests on 28 metals, its plasma frequencies missed the measured ones by 13% in the median and were mostly too high, most of all in the magnets Fe and FeSn, at 1.7 and 2.6 times the measured."}, "notes": ["BoltzTraP2 interpolated the bands from 3344 irreducible k-points. The sums over the Fermi surface are at 300 K, without spin–orbit coupling. The plasma frequency is Drude's, unscreened. All electrons are taken to have one mean free path λ, which isn't calculated. Correlations that make electrons heavier are left out.", "These are the figures of the magnetic order that is given, and can change much with that order.", "The remaining notes are on the crystal's structure and ground state.", "r²SCAN can give a metal moments that are too large, or that the real one lacks, and can choose the wrong order."], "structure": {"cell": {"a": 3.627, "c": 14.441}, "sites": [["Ni", "4c", 0, 0.5, 0], ["Ni", "4d", 0, 0.5, 0.25], ["Ni", "4e", 0, 0, 0.1249], ["Pt", "4e", 0, 0, 0.3748]], "relaxed_in": "r²SCAN", "starting_structure": "a calculated one from the Alexandria database"}, "values": {"plasma_frequency_eV": 5.83, "rms_fermi_velocity_1e5_m_per_s": 3.53, "resistivity_times_mean_free_path_1e-16_ohm_m2": 6.61, "lowest_plasma_frequency_eV": 5.64, "highest_plasma_frequency_eV": 5.92, "resistivity_times_mean_free_path_along_best_axis_1e-16_ohm_m2": 6.5, "resistivity_times_mean_free_path_along_worst_axis_1e-16_ohm_m2": 6.84, "spin_polarisation_of_current_percent": 11}, "ground_state": {"method": "r²SCAN", "program": "dft", "energy_above_hull_meV_per_atom": 0, "magnetic_order": "ferromagnetic"}, "notes_on_the_results": {"notes": ["The plasma frequency is 5.92 eV in the ab plane and 5.64 along c, with a root mean square of 5.83.", "The resistivity times λ is 6.50 × 10⁻¹⁶ Ω m² in the ab plane and 6.84 along c, with a harmonic mean of 6.61.", "The mean plasma frequency is 4.35 eV for the majority spin and 3.88 eV for the minority spin, which add in squares. In these sums the two spins have 0.12 and 1.12 states per eV and atom, with root-mean-square velocities of 8.39 and 2.47 × 10⁵ m/s. With one relaxation time, the current's spin polarisation is 11%, in favour of the majority spin."]}, "run_times": {"this_property": ["r²SCAN single point with band energies, 19 runs (8 atoms, 1,125 k-points, spin-polarised): from 8 s (bands at 87 k-points) to 21 s (bands at 418 k-points) on 16 vCPUs (AMD EPYC), summing to 5.2 min.", "BoltzTraP2, band interpolation and Boltzmann transport, 4 runs (8 atoms): from 30 s (19 bands, 525 irreducible k-points) to 37 s (20 bands, 1,380 irreducible k-points) on 4 vCPUs (Intel Xeon), summing to 2.2 min.", "BoltzTraP2, band interpolation and Boltzmann transport (8 atoms, 20 bands, 3,344 irreducible k-points): 85 s on 32 vCPUs (AMD EPYC).", "Together these used 2.3 vCPU-hours."]}}